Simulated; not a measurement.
{"formula": "Co7Ga", "space_group": "Fm-3m", "property": "surface energy and work function", "of": {"face": "(1 0 0)", "terminations": ["Co3Ga, with 4 Co at 1.78 Å beneath it as cut", "4 Co, with Co3Ga at 1.77 Å beneath it as cut"]}, "method": {"name": "r²SCAN on a slab", "program": "dft", "known_error": "In our r²SCAN tests on four faces of Fe and Ni, work functions were 0.25 to 1.0 eV too low, and Fe's mean surface energy matched measurement; other magnets' are untested."}, "notes": ["The slab was started in the crystal's magnetic order, and no other was tried at the face.", "The surface stress is rough: in our test on one face of a metal, it went from 0.8 to 1.9 N/m with the mesh and the thickness.", "The moments are sizes, for each element's outermost atoms, however deep those lie. Each is within a sphere whose radius is about 0.4 of its atom's shortest bond, so a change in that bond at the face changes the value by that alone.", "The cut breaks 47.6 Co–Co (2.51 Å) and 15.9 Co–Ga (2.51 Å) bonds per nm², for the two new faces together.", "The slab's two sides differ, so its energy and stress are their means, and any pair of numbers is in the order of the terminations.", "The slab is bare and stoichiometric. A learned potential (PET-OMat) chose its cut and starting positions, from which r²SCAN relaxed it, with its middle held. A reconstruction may have been missed, and no other thickness was tried.", "The remaining notes are on the crystal's structure and ground state.", "r²SCAN puts the magnetic metals Cr, Fe and Co too low in energy beside many of their compounds, so one that has been made can seem unstable, most of all where that element is among its competing phases.", "r²SCAN can give a metal moments that are too large, or that the real one lacks, and can choose the wrong order."], "structure": {"cell": {"a": 7.099}, "sites": [["Co", "4a", 0, 0, 0], ["Co", "24d", 0, 0.25, 0.25], ["Ga", "4b", 0.5, 0.5, 0.5]], "relaxed_in": "r²SCAN", "starting_structure": "a guess, made by putting other elements into a known structure and scaling its cell", "slab": {"atoms": 24, "thickness_A": 10.6, "surface_cell": {"a": 5.02, "b": 5.02, "gamma": 90.0}}}, "values": {"mean_surface_energy_J_per_m2": 2.19, "work_function_eV": [4.33, 4.38], "mean_tensile_surface_stress_averaged_over_directions_N_per_m": 2.3, "outer_atoms_move_out_from_slab_middle_A": [{"Co": -0.09, "Ga": 0.07}, {"Co": -0.04}], "moment_within_spheres_of_topmost_atoms_μB": [{"Co": 1.93}, {"Co": 1.96}], "their_moment_within_spheres_in_the_crystal_μB": [{"Co": 1.84}, {"Co": 1.79}]}, "ground_state": {"method": "r²SCAN", "program": "dft", "energy_above_hull_meV_per_atom": 50, "magnetic_order": "ferromagnetic"}, "run_times": {"this_property": ["The learned potential PET-OMat, first guess at the structure, which DFT may not use (8 atoms): 6 s on 4 vCPUs (Intel Xeon).", "The learned potential PET-OMat, screening and relaxations of candidate slabs, 3 runs (at most 96 atoms): from 32 s (1 face) to 65 s (7 faces) on 16 vCPUs (AMD EPYC), summing to 2.3 min.", "r²SCAN relaxation in a fixed cell, 4 runs (spin-polarised, cell with vacuum): from 51 s (24 atoms, 64 k-points, 4 steps) to 3.2 min (40 atoms, 48 k-points, 5 steps) on 16 vCPUs, summing to 8.4 min.", "r²SCAN single point, 4 runs (spin-polarised, cell with vacuum): from 47 s (24 atoms, 121 k-points) to 3.2 min (40 atoms, 88 k-points) on 16 vCPUs (AMD EPYC), summing to 7.6 min.", "r²SCAN single point, 3 runs (8 atoms, spin-polarised): from 3.4 min (1,936 k-points) to 6.7 min (2,288 k-points) on 4 vCPUs (Intel Xeon), summing to 14 min.", "Together these used 5.8 vCPU-hours.", "These runs were for 4 cuts of its faces together."]}}